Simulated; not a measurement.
{"formula": "C21H14N2O3", "space_group": "P2_1", "property": "relaxed structure and formation energy", "method": {"name": "r²SCAN+rVV10", "program": "dft", "known_error": "On molecular and organic crystals with hydrogen in our tests, none with a Hubbard U, it put 14 formation energies 0.1 eV per atom below their measured enthalpies, and made volumes 5% too small, on average. Its competing phases and elements may have used any of our builds. Put on one zero, their energies agreed within 0.13 meV per atom in nine of ten, but about one magnetic run in fifty ended in another state."}, "notes": ["The hull is built from a list of measured and predicted phases of these elements, in the same method. Most of those were relaxed by a learned potential and then loosely by DFT, which in a few left the potential's cell as it was.", "The formation energy leaves out zero-point energy, which matters with so much hydrogen.", "The cohesive energy is relative to free atoms, and not to free molecules.", "An organic compound can lie far above the hull and still keep, since its bonds change only over high barriers.", "The groups are judged by their atoms' distances, and leave out bonds to metals.", "A label such as C1 counts that element's sites, in the structure's order.", "The formation energy is relative to graphite, H₂ molecules, O₂ molecules and N₂ molecules.", "Our list of phases has no other structure of this formula, so none was compared.", "In a crystal of molecules, the gap in r²SCAN+rVV10 was typically 35 to 45% narrower than by G₀W₀ in our tests."], "values": {"formation_energy_eV_per_atom": -0.092, "energy_above_hull_meV_per_atom": 241, "cohesive_energy_eV_per_atom": 5.41, "band_gap_eV": 2.9, "gap_is_direct": false, "least_direct_gap_eV": 2.95, "density_g_per_cm3": 1.46, "volume_Å3_per_atom": 9.75, "magnetic_order": "none", "covalent_groups_of_non_metals_per_formula_unit": {"C21H14N2O3": 1}, "dimensions_of_bonding": 0, "is_polar": true, "nearest_neighbours_Å": {"C–H": 1.08, "C–O": 1.23, "C–N": 1.29, "C–C": 1.37}, "neighbours": {"C1, C3, C5, C6, C8, C9, C10, C14, C15, C16, C17 and C19": "1 H at 1.08 to 1.09 Å and 2 C at 1.37 to 1.41 Å (C–C–C 117 to 122°)", "C2 and C12": "2 C at 1.39 to 1.41 Å and 1 N at 1.37 to 1.44 Å", "C4": "1 O at 1.23 Å, 1 N at 1.41 Å and 1 C at 1.45 Å", "C7 and C13": "3 C at 1.40 to 1.48 Å", "C11": "2 N at 1.29 and 1.39 Å and 1 C at 1.48 Å", "C18": "2 H at 1.09 Å (113° apart) and 2 O at 1.43 and 1.45 Å (O–C–O 107°)", "C20 and C21": "1 O at 1.36 Å and 2 C at 1.37 to 1.39 Å", "H1, H2, H3, H4, H5, H6, H7, H8, H9, H10, H11, H12, H13 and H14": "1 C at 1.08 to 1.09 Å", "O1": "1 C at 1.23 Å", "O2 and O3": "2 C at 1.36 to 1.45 Å (105° apart)", "N1": "3 C (1 at 1.39, 1 at 1.41 and 1 at 1.44 Å)", "N2": "2 C at 1.29 and 1.37 Å (119° apart)"}, "lowest_mixture_of_other_formulas": [{"formula": "C", "share_of_atoms": 0.512}, {"formula": "NH3·H2O", "space_group": "Pbca", "share_of_atoms": 0.35, "formation_energy_eV_per_atom": -0.675}, {"formula": "H2O", "space_group": "R-3", "share_of_atoms": 0.075, "formation_energy_eV_per_atom": -1.067, "structure_is_from": "the Materials Project"}, {"formula": "CH4", "space_group": "I-43m", "share_of_atoms": 0.062, "formation_energy_eV_per_atom": -0.258, "structure_is_from": "the Materials Project"}], "energy_above_that_mixture_meV_per_atom": 241}, "structure": {"cell": {"a": 8.784, "b": 5.861, "c": 15.215, "beta": 95.23}, "sites": [["C", "2a", 0.0027, -0.026, 0.3742], ["C", "2a", 0.017, 0.6236, 0.6967], ["C", "2a", 0.059, 0.3313, 0.3045], ["C", "2a", 0.0566, 0.3849, 0.8258], ["C", "2a", 0.1004, 0.0344, 0.4476], ["C", "2a", 0.1101, 0.1602, 0.963], ["C", "2a", 0.143, 0.3462, 0.9101], ["C", "2a", 0.1547, 0.392, 0.3786], ["C", "2a", 0.1764, 0.2431, 0.4498], ["C", "2a", 0.1952, 0.1264, 0.043], ["C", "2a", 0.2382, 0.6926, 0.8061], ["C", "2a", 0.2608, 0.5, 0.9383], ["C", "2a", 0.3065, 0.8579, 0.748], ["C", "2a", 0.3097, 0.2828, 0.0723], ["C", "2a", 0.3215, 0.8157, 0.6589], ["C", "2a", 0.3412, 0.4687, 0.0214], ["C", "2a", 0.3763, 0.0507, 0.7899], ["C", "2a", 0.3827, 0.9493, 0.3073], ["C", "2a", 0.4061, 0.9609, 0.6086], ["C", "2a", 0.457, 0.1926, 0.7396], ["C", "2a", 0.4717, 0.1494, 0.6509], ["H", "2a", 0.0197, 0.0431, 0.9395], ["H", "2a", 0.0442, 0.4454, 0.2483], ["H", "2a", 0.0566, 0.3114, 0.6286], ["H", "2a", 0.1162, 0.9185, 0.5032], ["H", "2a", 0.1759, -0.0225, 0.0827], ["H", "2a", 0.213, 0.5551, 0.3802], ["H", "2a", 0.2526, 0.2895, 0.5071], ["H", "2a", 0.2722, 0.6631, 0.6279], ["H", "2a", 0.2636, 0.8996, 0.2907], ["H", "2a", 0.3669, 0.0799, 0.8592], ["H", "2a", 0.3776, 0.2537, 0.1344], ["H", "2a", 0.3965, 0.1302, 0.3217], ["H", "2a", 0.42, 0.9249, 0.54], ["H", "2a", 0.4309, 0.5893, 0.0419], ["O", "2a", 0.0597, 0.7808, 0.201], ["O", "2a", 0.4455, 0.8193, 0.3832], ["O", "2a", 0.4702, 0.8905, 0.2357], ["N", "2a", 0.1128, 0.5611, 0.7747], ["N", "2a", 0.3054, 0.6713, 0.8851]], "relaxed_in": "r²SCAN+rVV10", "before_relaxation": {"source": "a measured one from the Crystallography Open Database", "space_group": "P2_1", "cell": {"a": 8.984, "b": 6.056, "c": 15.248, "beta": 95.36}, "sites": [["C", "2a", 0.002, 0, 0.3725], ["C", "2a", 0.0176, 0.6403, 0.6988], ["C", "2a", 0.0572, 0.3382, 0.3005], ["C", "2a", 0.0607, 0.4035, 0.8262], ["C", "2a", 0.0984, 0.0601, 0.4446], ["C", "2a", 0.1117, 0.1887, 0.9636], ["C", "2a", 0.146, 0.3651, 0.9102], ["C", "2a", 0.1531, 0.3973, 0.3735], ["C", "2a", 0.1735, 0.2588, 0.4446], ["C", "2a", 0.1938, 0.1548, 0.0423], ["C", "2a", 0.2393, 0.6998, 0.8064], ["C", "2a", 0.2625, 0.5086, 0.9368], ["C", "2a", 0.3046, 0.8623, 0.748], ["C", "2a", 0.3082, 0.3014, 0.07], ["C", "2a", 0.3216, 0.8208, 0.66], ["C", "2a", 0.3421, 0.4746, 0.0191], ["C", "2a", 0.3707, 0.0499, 0.7886], ["C", "2a", 0.3916, 0.9323, 0.3073], ["C", "2a", 0.4045, 0.9601, 0.6103], ["C", "2a", 0.45, 0.1855, 0.7385], ["C", "2a", 0.4666, 0.1416, 0.6518], ["H", "2a", 0.033, 0.0945, 0.9456], ["H", "2a", 0.0438, 0.4312, 0.2518], ["H", "2a", 0.0491, 0.3663, 0.6278], ["H", "2a", 0.1126, 0.9667, 0.4931], ["H", "2a", 0.1735, 0.0346, 0.0772], ["H", "2a", 0.2037, 0.5314, 0.3741], ["H", "2a", 0.2382, 0.2989, 0.4931], ["H", "2a", 0.2764, 0.6965, 0.6334], ["H", "2a", 0.2869, 0.898, 0.2917], ["H", "2a", 0.361, 0.0811, 0.8475], ["H", "2a", 0.3622, 0.2801, 0.1244], ["H", "2a", 0.4002, 0.0887, 0.3205], ["H", "2a", 0.4167, 0.9304, 0.5516], ["H", "2a", 0.4184, 0.5711, 0.0389], ["O", "2a", 0.0518, 0.8006, 0.2007], ["O", "2a", 0.4482, 0.8053, 0.3819], ["O", "2a", 0.4771, 0.8782, 0.2363], ["N", "2a", 0.1135, 0.5759, 0.7758], ["N", "2a", 0.308, 0.6758, 0.8836]]}}, "measured": ["Measured at 273 K: a = 8.984 Å, b = 6.056 Å, c = 15.248 Å and β = 95.36° (Chandra et al., Acta crystallographica. Section E, Structure reports online, 2013; COD 2311159). The relaxed volume is 5.6% smaller. In the measured cell, the relaxed fractional coordinates put every atom but H within 0.18 Å of its measured place, and every H within 0.31 Å. A measured place of H is often rough, above all where it was found with X-rays, which hardly see H and put it too near the atom that it is bonded to."], "notes_on_the_results": {"notes": ["DFT reaches this structure both by itself and after a learned potential has taken the relaxation's first steps. No distortion of lower symmetry was looked for, except any that an order of spins or orbitals brings, so the crystal may be unstable against one.", "Its volume ends 6% smaller than in the measured structure from which it began. The calculation leaves out thermal and zero-point expansion.", "The strongest bonds, judged by their lengths, form separate C₂₁H₁₄O₃N₂ groups, and the shortest contact between those is H–O at 2.10 Å. Between atoms other than H it is C–O at 3.07 Å.", "No moments survive from a start with parallel spins.", "The band gap is indirect, from the zone-boundary point k = (0.5, 0, −0.5) to the zone-boundary point k = (0.5, 0.5, 0). The least direct gap lies at a point near k = (0.4, 0.25, −0.07). Here k is in the reciprocal axes of the conventional cell."]}, "run_times": {"relaxation_and_ground_state": ["The learned potential PET-MAD, first guess at the structure, which DFT may not use (80 atoms): 64 s on 4 vCPUs (AMD EPYC).", "r²SCAN+rVV10 single point, 2 runs (80 atoms, 12 k-points, spin-polarised): 12 to 13 s each on 16 vCPUs (AMD EPYC).", "r²SCAN+rVV10 relaxation, 4 runs (80 atoms): from 10 s (12 k-points, 2 steps) to 30 s (12 k-points, 14 steps) on 16 vCPUs (AMD EPYC), summing to 85 s.", "r²SCAN+rVV10 single point with band energies, 2 runs (80 atoms, 12 k-points): 53 s (bands at 44 k-points) and 55 s (bands at 57 k-points) on 16 vCPUs (Intel Xeon).", "Together these used 62 vCPU-minutes."]}}